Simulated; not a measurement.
{"material": "monolayer HfSe₂ on VSe₂", "family": "contacts to monolayer semiconductors", "design": {"channel": "HfSe2", "contact": "VSe2", "face": null}, "system": "monolayer HfSe₂ on VSe₂", "channel": "HfSe₂", "contact": "VSe₂", "contact_structure": "1T", "contact_face": "(0001)", "method": "One unstrained sheet on a slab of the contact, relaxed in r²SCAN+rVV10 by our DFT code, with 0.1 eV of Gaussian smearing, from a structure that the learned potential PET-MAD had chosen and relaxed. The free sheet's HSE06 band edges, with spin–orbit shifts from r²SCAN in VASP, are placed by the electrostatic potential at the sheet's innermost atoms. The values are the cells' weighted mean.", "check_against_measurements": {"summary": "Against published spectra of 18 monolayers on clean conductors (such as those of Bruix et al.), hole barriers were 0.20 eV off (root mean square, and 0.64 at worst), and the change from one channel to another 0.13 eV off, while three monolayer transistors' electron barriers (Xing et al. and Liu et al.) were 0.16 to 0.63 eV under the calculated ones. The change from one contact to another is much less sure: in those spectra it was 0.23 eV off, no better than predicting no change (0.20), and in devices, mostly of thicker flakes that were calculated as one sheet, it was 0.34 eV off against 0.42, a gain that rests on one laboratory's series, with only 5 of 14 large calculated changes measured at half their size or more. One more measured contact gave no result, as its relaxation didn't settle. A later comparison, with one spectrum each of MoSSe, WSSe, PtTe₂, phosphorene, arsenene and PbI₂ (such as that of Sakano et al.), was worse: their hole barriers were 0.38 eV off (0.73 for phosphorene), and a change of channel 0.41 eV, against 0.73 for predicting none. Beyond those, only the dichalcogenides of Mo and W, PtSe₂, InSe and GaSe were compared. The other properties, the metallic compounds and most of the other contacts weren't.", "properties": {"electron barrier": {"bar": "missed, with an error of 0.23 eV in a change of contact in spectra, against 0.20 for predicting no change, though it met the bar in devices and, over all the spectra, for a change of channel", "least_change_taken_as_resolved": "0.45 eV"}, "hole barrier": {"bar": "missed, with an error of 0.23 eV in a change of contact in spectra, against 0.20 for predicting no change, though it met the bar in devices and, over all the spectra, for a change of channel", "least_change_taken_as_resolved": "0.45 eV"}}, "failed": {"a barrier's change between two contacts, against spectra": "an error in a change of 0.23 eV, against a bar of 0.40 and 0.20 for predicting no change, though it beat that against devices"}}, "limits": "This is an ideal, clean and static contact to an undoped sheet, unlike a metal that is evaporated straight onto one. The free sheet's edges are moved rigidly, which leaves out the contact's screening of the gap and the mixing of their states. Barriers read from transistors can be far lower. Only pure Fe, Co and Ni have spin, and no charge density wave is looked for, though a contact's free top layer can relax into one. The sheet can shift one thin slab's work function by up to about 0.3 eV.", "definitions": "The electron barrier is the sheet's conduction edge less the Fermi level, and the hole barrier the Fermi level less its valence edge. The spacing is between the two facing planes of atoms. The work of separation parts the two without letting either relax.", "free_sheet": {"structure": "1T", "lattice_A": [3.754, 3.754], "ionisation_energy_eV": 5.908, "electron_affinity_eV": 4.772}, "values": {"electron_barrier_eV": 0.455, "hole_barrier_eV": 0.681, "work_function_of_slab_underside_eV": 5.226, "vacuum_level_change_on_adding_sheet_eV": 0.002, "rigid_work_of_separation_J_per_m2": 0.266, "spacing_between_outer_planes_A": 3.413}, "cells": [{"contact_thickness": "2 layers", "contact_strains": [-0.0063, -0.0063], "area_A2": 85.45, "weight": 0.712, "values": {"electron_barrier_eV": 0.442, "hole_barrier_eV": 0.694, "work_function_of_slab_underside_eV": 5.204, "vacuum_level_change_on_adding_sheet_eV": 0.011, "rigid_work_of_separation_J_per_m2": 0.266, "spacing_between_outer_planes_A": 3.424}, "largest_force_eV_per_A": 0.009, "structure_from_learned_potential": {"cell_A": [[-1.877, 9.754, 0.0], [-7.509, -6.503, 0.0], [0.0, 0.0, 30.008]], "symbols": ["Hf", "Se", "Se", "Hf", "Se", "Se", "Hf", "Se", "Se", "Hf", "Se", "Se", "Hf", "Se", "Se", "Hf", "Se", "Se", "Hf", "Se", "Se", "Se", "Se", "Se", "Se", "Se", "Se", "Se", "Se", "Se", "V", "V", "V", "V", "V", "V", "V", "V", "V", "Se", "Se", "Se", "Se", "Se", "Se", "Se", "Se", "Se", "Se", "Se", "Se", "Se", "Se", "Se", "Se", "Se", "Se", "V", "V", "V", "V", "V", "V", "V", "V", "V", "Se", "Se", "Se", "Se", "Se", "Se", "Se", "Se", "Se"], "positions_A": [[-8.86, 1.296, 21.456], [-8.862, 3.471, 23.0], [-6.986, 2.381, 19.904], [-10.737, 4.548, 21.446], [-10.734, 6.716, 23.003], [-8.851, 5.633, 19.891], [-6.982, 4.549, 21.454], [-6.981, 6.718, 23.007], [-5.101, 5.637, 19.896], [-8.859, 7.798, 21.459], [-8.859, 9.972, 23.008], [-6.975, 8.89, 19.911], [-3.229, 4.547, 21.46], [-3.226, 6.721, 23.008], [-1.348, 5.627, 19.905], [-5.102, 7.799, 21.46], [-5.099, 9.976, 23.005], [-3.23, 8.883, 19.892], [-6.982, 11.052, 21.461], [-6.982, 13.225, 23.008], [-5.107, 12.145, 19.895], [-1.253, 6.505, 16.42], [-3.76, 4.327, 16.442], [-0.638, 3.252, 16.44], [-6.259, 2.155, 16.414], [-3.139, 1.069, 16.436], [-0.001, -0.005, 16.443], [-5.646, -1.088, 16.411], [-4.39, 7.581, 16.441], [-6.893, 5.412, 16.44], [-1.887, 4.688, 14.872], [-4.379, 2.52, 14.867], [-1.258, 1.434, 14.882], [-6.891, 0.352, 14.847], [-3.76, -0.736, 14.865], [-2.515, 7.943, 14.873], [-6.267, -2.907, 14.868], [-5.012, 5.768, 14.878], [-7.516, 3.603, 14.87], [-7.517, -1.459, 13.305], [-2.504, 2.88, 13.315], [-6.89, -4.707, 13.315], [-5.004, 0.714, 13.303], [-1.879, -0.368, 13.315], [-8.143, 1.803, 13.306], [-4.383, -2.542, 13.314], [-3.135, 6.134, 13.317], [-5.634, 3.968, 13.315], [-1.252, 6.503, 10.122], [-3.754, 4.335, 10.122], [-0.626, 3.252, 10.122], [-6.257, 2.168, 10.122], [-3.129, 1.084, 10.122], [0.0, 0.0, 10.122], [-5.632, -1.084, 10.122], [-4.38, 7.587, 10.122], [-6.883, 5.419, 10.122], [-1.877, 4.697, 8.565], [-4.38, 2.529, 8.565], [-1.252, 1.445, 8.565], [-6.883, 0.361, 8.565], [-3.754, -0.722, 8.565], [-2.503, 7.948, 8.565], [-6.257, -2.89, 8.565], [-5.006, 5.78, 8.565], [-7.509, 3.613, 8.565], [-7.509, -1.445, 7.0], [-2.503, 2.89, 7.0], [-6.883, -4.697, 7.0], [-5.006, 0.722, 7.0], [-1.877, -0.361, 7.0], [-8.135, 1.806, 7.0], [-4.38, -2.529, 7.0], [-3.129, 6.142, 7.0], [-5.632, 3.974, 7.0]]}, "structure_after_dft": {"cell_A": [[-1.877, 9.754, 0.0], [-7.509, -6.503, 0.0], [0.0, 0.0, 30.008]], "symbols": ["Hf", "Se", "Se", "Hf", "Se", "Se", "Hf", "Se", "Se", "Hf", "Se", "Se", "Hf", "Se", "Se", "Hf", "Se", "Se", "Hf", "Se", "Se", "Se", "Se", "Se", "Se", "Se", "Se", "Se", "Se", "Se", "V", "V", "V", "V", "V", "V", "V", "V", "V", "Se", "Se", "Se", "Se", "Se", "Se", "Se", "Se", "Se", "Se", "Se", "Se", "Se", "Se", "Se", "Se", "Se", "Se", "V", "V", "V", "V", "V", "V", "V", "V", "V", "Se", "Se", "Se", "Se", "Se", "Se", "Se", "Se", "Se"], "positions_A": [[-8.858, 1.302, 21.387], [-8.861, 3.47, 22.939], [-6.986, 2.384, 19.835], [-10.732, 4.552, 21.37], [-10.731, 6.714, 22.941], [-8.85, 5.635, 19.819], [-6.978, 4.552, 21.385], [-6.978, 6.717, 22.944], [-5.1, 5.637, 19.825], [-8.856, 7.802, 21.387], [-8.857, 9.97, 22.942], [-6.972, 8.892, 19.839], [-3.224, 4.553, 21.39], [-3.225, 6.721, 22.947], [-1.347, 5.627, 19.834], [-5.101, 7.803, 21.389], [-5.095, 9.975, 22.941], [-3.226, 8.884, 19.82], [-6.976, 11.056, 21.39], [-6.979, 13.224, 22.946], [-5.106, 12.146, 19.823], [-1.253, 6.512, 16.39], [-3.754, 4.333, 16.414], [-0.636, 3.255, 16.413], [-6.248, 2.161, 16.386], [-3.132, 1.07, 16.409], [0.005, -0.0, 16.417], [-5.643, -1.091, 16.38], [-4.387, 7.581, 16.413], [-6.886, 5.415, 16.414], [-1.886, 4.695, 14.836], [-4.363, 2.528, 14.834], [-1.251, 1.441, 14.848], [-6.888, 0.362, 14.821], [-3.75, -0.734, 14.833], [-2.514, 7.96, 14.838], [-6.27, -2.91, 14.835], [-5.008, 5.774, 14.837], [-7.511, 3.616, 14.838], [-7.515, -1.452, 13.282], [-2.498, 2.886, 13.283], [-6.889, -4.704, 13.282], [-5.001, 0.72, 13.282], [-1.879, -0.36, 13.282], [-8.141, 1.811, 13.282], [-4.385, -2.538, 13.286], [-3.133, 6.143, 13.288], [-5.63, 3.971, 13.287], [-1.252, 6.503, 10.205], [-3.754, 4.335, 10.205], [-0.626, 3.252, 10.205], [-6.257, 2.168, 10.205], [-3.129, 1.084, 10.205], [0.0, 0.0, 10.205], [-5.632, -1.084, 10.205], [-4.38, 7.587, 10.205], [-6.883, 5.419, 10.205], [-1.877, 4.697, 8.655], [-4.38, 2.529, 8.655], [-1.252, 1.445, 8.655], [-6.883, 0.361, 8.655], [-3.754, -0.722, 8.655], [-2.503, 7.948, 8.655], [-6.257, -2.89, 8.655], [-5.006, 5.78, 8.655], [-7.509, 3.613, 8.655], [-7.509, -1.445, 7.084], [-2.503, 2.89, 7.084], [-6.883, -4.697, 7.084], [-5.006, 0.722, 7.084], [-1.877, -0.361, 7.084], [-8.135, 1.806, 7.084], [-4.38, -2.529, 7.084], [-3.129, 6.142, 7.084], [-5.632, 3.974, 7.084]]}}, {"contact_thickness": "2 layers", "contact_strains": [0.0156, 0.0156], "area_A2": 158.7, "weight": 0.288, "values": {"electron_barrier_eV": 0.486, "hole_barrier_eV": 0.65, "work_function_of_slab_underside_eV": 5.278, "vacuum_level_change_on_adding_sheet_eV": -0.018, "rigid_work_of_separation_J_per_m2": 0.266, "spacing_between_outer_planes_A": 3.385}, "largest_force_eV_per_A": 0.037, "structure_from_learned_potential": {"cell_A": [[-9.386, -9.754, 0.0], [3.754, -13.006, 0.0], [0.0, 0.0, 29.824]], "symbols": ["Hf", "Se", "Se", "Hf", "Se", "Se", "Hf", "Se", "Se", "Hf", "Se", "Se", "Hf", "Se", "Se", "Hf", "Se", "Se", "Hf", "Se", "Se", "Hf", "Se", "Se", "Hf", "Se", "Se", "Hf", "Se", "Se", "Hf", "Se", "Se", "Hf", "Se", "Se", "Hf", "Se", "Se", "Se", "Se", "Se", "Se", "Se", "Se", "Se", "Se", "Se", "Se", "Se", "Se", "Se", "Se", "Se", "Se", "V", "V", "V", "V", "V", "V", "V", "V", "V", "V", "V", "V", "V", "V", "V", "V", "Se", "Se", "Se", "Se", "Se", "Se", "Se", "Se", "Se", "Se", "Se", "Se", "Se", "Se", "Se", "Se", "Se", "Se", "Se", "Se", "Se", "Se", "Se", "Se", "Se", "Se", "Se", "Se", "Se", "Se", "Se", "Se", "V", "V", "V", "V", "V", "V", "V", "V", "V", "V", "V", "V", "V", "V", "V", "V", "Se", "Se", "Se", "Se", "Se", "Se", "Se", "Se", "Se", "Se", "Se", "Se", "Se", "Se", "Se", "Se"], "positions_A": [[-11.669, -28.318, 21.277], [-11.674, -26.143, 22.824], [-9.796, -27.221, 19.721], [-13.562, -25.068, 21.28], [-13.562, -22.889, 22.818], [-11.688, -23.977, 19.725], [-15.438, -21.815, 21.26], [-15.429, -19.644, 22.809], [-13.557, -20.728, 19.704], [-9.801, -25.057, 21.272], [-9.799, -22.885, 22.816], [-7.928, -23.968, 19.703], [-11.686, -21.81, 21.268], [-11.677, -19.64, 22.818], [-9.809, -20.725, 19.702], [-13.548, -18.56, 21.262], [-13.543, -16.393, 22.818], [-11.669, -17.472, 19.702], [-7.927, -21.811, 21.258], [-7.925, -19.646, 22.817], [-6.038, -20.731, 19.703], [-9.801, -18.565, 21.264], [-9.8, -16.392, 22.815], [-7.92, -17.49, 19.708], [-11.671, -15.307, 21.263], [-11.671, -13.134, 22.812], [-9.8, -14.223, 19.698], [-6.045, -18.573, 21.27], [-6.054, -16.396, 22.82], [-4.162, -17.484, 19.731], [-7.927, -15.318, 21.262], [-7.927, -13.139, 22.806], [-6.052, -14.236, 19.712], [-9.8, -12.055, 21.255], [-9.798, -9.886, 22.805], [-7.92, -10.974, 19.69], [-7.918, -8.812, 21.259], [-7.919, -6.644, 22.818], [-6.031, -7.72, 19.709], [-4.222, -17.058, 16.234], [-5.146, -13.815, 16.265], [-6.1, -10.561, 16.301], [-7.055, -7.303, 16.273], [-1.873, -14.64, 16.24], [-2.808, -11.386, 16.284], [-3.767, -8.127, 16.289], [-4.708, -4.878, 16.245], [0.471, -12.2, 16.288], [-0.47, -8.938, 16.299], [-1.417, -5.691, 16.289], [-2.354, -2.453, 16.28], [2.814, -9.739, 16.281], [1.884, -6.489, 16.279], [0.943, -3.251, 16.303], [-0.007, 0.003, 16.305], [-2.346, -16.531, 14.702], [-3.277, -13.265, 14.726], [-4.225, -10.033, 14.755], [-5.171, -6.795, 14.733], [0.02, -14.09, 14.735], [-0.929, -10.835, 14.755], [-1.883, -7.596, 14.759], [-2.812, -4.348, 14.736], [2.348, -11.652, 14.758], [1.395, -8.392, 14.75], [0.46, -5.142, 14.756], [-0.464, -1.899, 14.768], [-4.709, -18.972, 14.726], [-5.646, -15.701, 14.723], [-6.577, -12.455, 14.76], [-7.518, -9.223, 14.764], [-3.756, -15.164, 13.192], [-4.696, -11.915, 13.216], [-5.638, -8.684, 13.22], [-2.82, -18.437, 13.195], [-1.394, -12.728, 13.21], [-2.344, -9.486, 13.226], [-3.283, -6.244, 13.214], [-0.455, -15.988, 13.198], [0.942, -10.295, 13.224], [-0.005, -7.042, 13.224], [-0.932, -3.791, 13.221], [1.892, -13.548, 13.221], [-6.112, -17.609, 13.206], [-7.048, -14.347, 13.215], [-7.98, -11.109, 13.228], [-5.166, -20.874, 13.218], [-4.224, -17.07, 10.068], [-5.162, -13.819, 10.068], [-6.101, -10.567, 10.068], [-7.04, -7.316, 10.068], [-1.877, -14.632, 10.068], [-2.816, -11.38, 10.068], [-3.754, -8.129, 10.068], [-4.693, -4.877, 10.068], [0.469, -12.193, 10.068], [-0.469, -8.942, 10.068], [-1.408, -5.69, 10.068], [-2.346, -2.439, 10.068], [2.816, -9.754, 10.068], [1.877, -6.503, 10.068], [0.939, -3.252, 10.068], [0.0, 0.0, 10.068], [-2.346, -16.528, 8.539], [-3.285, -13.277, 8.539], [-4.224, -10.025, 8.539], [-5.162, -6.774, 8.539], [0.0, -14.09, 8.539], [-0.939, -10.838, 8.539], [-1.877, -7.587, 8.539], [-2.816, -4.335, 8.539], [2.346, -11.651, 8.539], [1.408, -8.4, 8.539], [0.469, -5.148, 8.539], [-0.469, -1.897, 8.539], [-4.693, -18.967, 8.539], [-5.632, -15.715, 8.539], [-6.57, -12.464, 8.539], [-7.509, -9.212, 8.539], [-3.754, -15.174, 7.0], [-4.693, -11.922, 7.0], [-5.632, -8.671, 7.0], [-2.816, -18.425, 7.0], [-1.408, -12.735, 7.0], [-2.346, -9.483, 7.0], [-3.285, -6.232, 7.0], [-0.469, -15.986, 7.0], [0.939, -10.296, 7.0], [0.0, -7.045, 7.0], [-0.939, -3.793, 7.0], [1.877, -13.548, 7.0], [-6.101, -17.612, 7.0], [-7.04, -14.361, 7.0], [-7.978, -11.109, 7.0], [-5.162, -20.864, 7.0]]}, "structure_after_dft": {"cell_A": [[-9.386, -9.754, 0.0], [3.754, -13.006, 0.0], [0.0, 0.0, 29.824]], "symbols": ["Hf", "Se", "Se", "Hf", "Se", "Se", "Hf", "Se", "Se", "Hf", "Se", "Se", "Hf", "Se", "Se", "Hf", "Se", "Se", "Hf", "Se", "Se", "Hf", "Se", "Se", "Hf", "Se", "Se", "Hf", "Se", "Se", "Hf", "Se", "Se", "Hf", "Se", "Se", "Hf", "Se", "Se", "Se", "Se", "Se", "Se", "Se", "Se", "Se", "Se", "Se", "Se", "Se", "Se", "Se", "Se", "Se", "Se", "V", "V", "V", "V", "V", "V", "V", "V", "V", "V", "V", "V", "V", "V", "V", "V", "Se", "Se", "Se", "Se", "Se", "Se", "Se", "Se", "Se", "Se", "Se", "Se", "Se", "Se", "Se", "Se", "Se", "Se", "Se", "Se", "Se", "Se", "Se", "Se", "Se", "Se", "Se", "Se", "Se", "Se", "Se", "Se", "V", "V", "V", "V", "V", "V", "V", "V", "V", "V", "V", "V", "V", "V", "V", "V", "Se", "Se", "Se", "Se", "Se", "Se", "Se", "Se", "Se", "Se", "Se", "Se", "Se", "Se", "Se", "Se"], "positions_A": [[-11.67, -28.314, 21.225], [-11.672, -26.144, 22.78], [-9.791, -27.221, 19.671], [-13.554, -25.062, 21.226], [-13.562, -22.89, 22.774], [-11.683, -23.973, 19.673], [-15.432, -21.813, 21.202], [-15.432, -19.648, 22.765], [-13.553, -20.725, 19.654], [-9.796, -25.056, 21.222], [-9.793, -22.887, 22.776], [-7.927, -23.967, 19.65], [-11.675, -21.808, 21.222], [-11.676, -19.642, 22.781], [-9.804, -20.721, 19.659], [-13.548, -18.561, 21.216], [-13.546, -16.394, 22.779], [-11.667, -17.472, 19.661], [-7.917, -21.806, 21.21], [-7.917, -19.647, 22.778], [-6.039, -20.728, 19.65], [-9.797, -18.558, 21.223], [-9.796, -16.388, 22.779], [-7.921, -17.486, 19.661], [-11.674, -15.305, 21.22], [-11.666, -13.131, 22.77], [-9.798, -14.226, 19.649], [-6.041, -18.56, 21.22], [-6.049, -16.394, 22.778], [-4.161, -17.481, 19.674], [-7.925, -15.308, 21.213], [-7.926, -13.136, 22.762], [-6.049, -14.235, 19.658], [-9.797, -12.052, 21.196], [-9.791, -9.89, 22.76], [-7.918, -10.974, 19.634], [-7.915, -8.807, 21.2], [-7.917, -6.649, 22.772], [-6.028, -7.718, 19.657], [-4.23, -17.055, 16.191], [-5.14, -13.802, 16.244], [-6.096, -10.56, 16.309], [-7.057, -7.308, 16.255], [-1.858, -14.634, 16.206], [-2.791, -11.37, 16.286], [-3.757, -8.142, 16.295], [-4.698, -4.897, 16.216], [0.483, -12.191, 16.292], [-0.47, -8.935, 16.317], [-1.411, -5.706, 16.296], [-2.342, -2.46, 16.272], [2.796, -9.737, 16.278], [1.869, -6.484, 16.278], [0.946, -3.247, 16.314], [-0.004, 0.001, 16.318], [-2.313, -16.538, 14.682], [-3.253, -13.187, 14.714], [-4.233, -10.03, 14.746], [-5.15, -6.866, 14.724], [0.088, -14.056, 14.734], [-0.898, -10.795, 14.737], [-1.867, -7.623, 14.737], [-2.749, -4.381, 14.728], [2.362, -11.673, 14.753], [1.344, -8.382, 14.733], [0.447, -5.108, 14.752], [-0.436, -1.897, 14.767], [-4.767, -19.006, 14.722], [-5.71, -15.664, 14.718], [-6.593, -12.414, 14.758], [-7.538, -9.248, 14.763], [-3.761, -15.15, 13.217], [-4.703, -11.904, 13.202], [-5.646, -8.702, 13.201], [-2.824, -18.453, 13.212], [-1.375, -12.716, 13.209], [-2.344, -9.488, 13.213], [-3.279, -6.254, 13.208], [-0.432, -15.984, 13.205], [0.951, -10.291, 13.211], [-0.012, -7.029, 13.211], [-0.924, -3.781, 13.198], [1.913, -13.546, 13.198], [-6.128, -17.601, 13.21], [-7.064, -14.324, 13.2], [-7.983, -11.106, 13.201], [-5.17, -20.886, 13.2], [-4.224, -17.07, 10.117], [-5.162, -13.819, 10.117], [-6.101, -10.567, 10.117], [-7.04, -7.316, 10.117], [-1.877, -14.632, 10.117], [-2.816, -11.38, 10.117], [-3.754, -8.129, 10.117], [-4.693, -4.877, 10.117], [0.469, -12.193, 10.117], [-0.469, -8.942, 10.117], [-1.408, -5.69, 10.117], [-2.346, -2.439, 10.117], [2.816, -9.754, 10.117], [1.877, -6.503, 10.117], [0.939, -3.252, 10.117], [0.0, 0.0, 10.117], [-2.346, -16.528, 8.591], [-3.285, -13.277, 8.591], [-4.224, -10.025, 8.591], [-5.162, -6.774, 8.591], [0.0, -14.09, 8.591], [-0.939, -10.838, 8.591], [-1.877, -7.587, 8.591], [-2.816, -4.335, 8.591], [2.346, -11.651, 8.591], [1.408, -8.4, 8.591], [0.469, -5.148, 8.591], [-0.469, -1.897, 8.591], [-4.693, -18.967, 8.591], [-5.632, -15.715, 8.591], [-6.57, -12.464, 8.591], [-7.509, -9.212, 8.591], [-3.754, -15.174, 7.049], [-4.693, -11.922, 7.049], [-5.632, -8.671, 7.049], [-2.816, -18.425, 7.049], [-1.408, -12.735, 7.049], [-2.346, -9.483, 7.049], [-3.285, -6.232, 7.049], [-0.469, -15.986, 7.049], [0.939, -10.296, 7.049], [0.0, -7.045, 7.049], [-0.939, -3.793, 7.049], [1.877, -13.548, 7.049], [-6.101, -17.612, 7.049], [-7.04, -14.361, 7.049], [-7.978, -11.109, 7.049], [-5.162, -20.864, 7.049]]}}], "notes_on_the_results": {"notes": ["in the second cell, the contact's top layer has distorted, by up to 0.10 Å, as in a charge density wave that fits this cell or by the sheet's pull, while the slab's bottom was held flat, so the barriers and the step in the vacuum level include any change that this makes in the contact"]}, "run_times": ["starting structure from the learned potential PET-MAD, 2 runs (75 to 135 atoms): 20 to 35 s each on 16 vCPUs (AMD EPYC).", "r²SCAN+rVV10 relaxation in our DFT code (75 atoms): 648 s on 16 vCPUs (AMD EPYC).", "r²SCAN+rVV10 single point in our DFT code, 2 runs (75 to 135 atoms): 154 to 264 s each on 60 vCPUs (AMD EPYC).", "r²SCAN+rVV10 single points on the whole and its two parts in our DFT code (75 atoms): 139 s on 16 vCPUs (AMD EPYC).", "r²SCAN+rVV10 relaxation in our DFT code (135 atoms): 1,482 s on 60 vCPUs (AMD EPYC).", "r²SCAN+rVV10 single points on the whole and its two parts in our DFT code (135 atoms): 239 s on 60 vCPUs (AMD EPYC)."]}